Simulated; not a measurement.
{"formula": "MgAg2Zn", "space_group": "Fm-3m", "property": "shifts of the vibrations at Γ with pressure", "method": {"name": "harmonic modes at Γ, from force constants by perturbation theory in r²SCAN, in cells with 2% less and more volume, with the shape and atoms relaxed", "program": "The DFT code, with our own scripts for the modes and their slopes", "known_error": "In our only test on a metal, Sb, the slope was nearly twice the measured one, while in 14 insulators without moments, half of 62 measured slopes, all under 10 cm⁻¹ per GPa, were met within 0.4."}, "notes": ["A Grüneisen parameter is −d ln ν/d ln V, and a slope is that times the frequency over the bulk modulus, both at zero pressure and 0 K.", "In our tests, two codes' Grüneisen parameters differed by up to 0.15 for lines above 170 cm⁻¹, and mostly by up to 0.4 for those from 90 to 150, and none under 90 was compared. For a line near 90 cm⁻¹ that pressure softens fast, they were −5.9 and −4.4.", "In our tests on 20 non-magnetic metals in r²SCAN, 1.5 times the k-points along each axis changed the highest line's Grüneisen parameter by 3% or less in 18, and by 10 and 14% in the other two.", "The k-points can move a metal's low modes far: in our tests a denser mesh raised one by half in one metal, and made a large imaginary one real in another."], "caution": "Some of these results are doubtful; see the notes after them.", "values": {"highest_mode_slope_cm-1_per_GPa": 4.9, "highest_mode_gruneisen_parameter": 1.79, "least_gruneisen_parameter_of_modes_from_50_cm-1": 1.79, "modes": [{"frequency_cm-1": 98, "symmetry": "T2g", "allowed_in": "Raman", "gruneisen_parameter": 3.0, "slope_cm-1_per_GPa": 3.4, "kinetic_energy_and_motion": "Ag 100%"}, {"frequency_cm-1": 134, "symmetry": "T1u", "allowed_in": "infrared", "gruneisen_parameter": 2.7, "slope_cm-1_per_GPa": 4.1, "kinetic_energy_and_motion": "Zn 78%, Ag 21%"}, {"frequency_cm-1": 243, "symmetry": "T1u", "allowed_in": "infrared", "gruneisen_parameter": 1.79, "slope_cm-1_per_GPa": 4.9, "kinetic_energy_and_motion": "Mg 91%"}], "bulk_modulus_GPa": 88}, "structure": {"cell": {"a": 6.421}, "sites": [["Mg", "4a", 0, 0, 0], ["Ag", "8c", 0.25, 0.25, 0.25], ["Zn", "4b", 0.5, 0.5, 0.5]], "relaxed_in": "r²SCAN", "starting_structure": "a measured one from the Crystallography Open Database"}, "ground_state": {"method": "r²SCAN", "program": "dft", "energy_above_hull_meV_per_atom": 4, "magnetic_order": "none"}, "notes_on_the_results": {"notes": ["If it's really a metal, free electrons largely hide the infrared lines.", "A separate calculation of its harmonic spectrum, by frozen waves, found no imaginary mode at its own wavevectors."]}, "run_times": {"this_property": ["r²SCAN relaxation in a fixed cell, 3 runs (4 atoms, 15×15×15 k-mesh, 1 step): 15 to 19 s each on 4 vCPUs (Intel Xeon), summing to 52 s.", "r²SCAN DFPT Γ-point phonons with their ground state, 3 runs (4 atoms, 15×15×15 k-mesh): 95 s to 2.1 min each on 16 vCPUs, summing to 5.7 min.", "Together these used 95 vCPU-minutes."]}}